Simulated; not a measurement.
{"formula": "LuGe2", "space_group": "Cmcm", "property": "plasma frequency and Fermi velocity", "method": {"name": "r²SCAN", "program": "The DFT code and BoltzTraP2 26.3.1", "known_error": "In our tests on 28 metals, its plasma frequencies missed the measured ones by 13% in the median and were mostly too high, most of all in the magnets Fe and FeSn, at 1.7 and 2.6 times the measured."}, "notes": ["BoltzTraP2 interpolated the bands from 735 irreducible k-points. The sums over the Fermi surface are at 300 K, without spin–orbit coupling. The plasma frequency is Drude's, unscreened. All electrons are taken to have one mean free path λ, which isn't calculated. Correlations that make electrons heavier are left out."], "values": {"plasma_frequency_eV": 5.72, "rms_fermi_velocity_1e5_m_per_s": 8.15, "resistivity_times_mean_free_path_1e-16_ohm_m2": 13.3, "lowest_plasma_frequency_eV": 3.91, "highest_plasma_frequency_eV": 6.92, "resistivity_times_mean_free_path_along_best_axis_1e-16_ohm_m2": 9.57, "resistivity_times_mean_free_path_along_worst_axis_1e-16_ohm_m2": 23.6}, "structure": {"cell": {"a": 3.946, "b": 15.798, "c": 3.842}, "sites": [["Lu", "4c", 0, 0.1048, 0.25], ["Ge", "4c", 0, 0.4479, 0.25], ["Ge", "4c", 0, 0.7468, 0.25]], "relaxed_in": "r²SCAN", "starting_structure": "a calculated one from the Materials Project"}, "ground_state": {"method": "r²SCAN", "program": "dft", "energy_above_hull_meV_per_atom": 8, "magnetic_order": "none"}, "notes_on_the_results": {"notes": ["The plasma frequency is 6.92 eV along c, 5.91 along a and 3.91 along b, with a root mean square of 5.72. On their own k-mesh, these sums have 0.38 states per eV and atom at the Fermi level.", "The resistivity times λ is 9.57 × 10⁻¹⁶ Ω m² along c, 12.7 along a and 23.6 along b, with a harmonic mean of 13.3."]}, "run_times": {"this_property": ["r²SCAN single point with band energies (6 atoms, 384 k-points, bands at 116 k-points): 22 s on 4 vCPUs (AMD EPYC).", "r²SCAN single point with band energies, 4 runs (6 atoms, 384 k-points): from 8 s (bands at 320 k-points) to 13 s (bands at 735 k-points) on 16 vCPUs (AMD EPYC), summing to 39 s.", "BoltzTraP2, band interpolation and Boltzmann transport, 3 runs (6 atoms, 4 bands): from 10 s (290 irreducible k-points) to 11 s (116 irreducible k-points) on 4 vCPUs (AMD EPYC), summing to 31 s.", "Together these used 14 vCPU-minutes."]}}